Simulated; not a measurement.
{"formula": "InV2O6", "space_group": "C2", "property": "a calculation that gave no result", "of": {"calculation": "magnetocrystalline anisotropy", "settings": {"functional": "r2SCAN", "self-consistent": false}}, "method": {"name": "magnetocrystalline anisotropy, for the crystal as relaxed in r²SCAN+U (U = 1 eV on V)", "program": "dft"}, "notes": ["The remaining notes are on the crystal's structure and ground state.", "r²SCAN+U can choose the wrong magnetic order, or give one to a crystal that really has none.", "A U can give moments to a compound with one d electron that really has none, as it does the metal SrVO₃, and VO₂, whose ions really pair.", "With a U, an order of the d orbitals can distort a crystal far more than it really does."], "structure": {"cell": {"a": 4.894, "b": 8.614, "c": 4.609, "beta": 91.53}, "sites": [["In", "2a", 0, 0, 0], ["V", "2b", 0, 0.3445, 0.5], ["V", "2b", 0, 0.6643, 0.5], ["O", "4c", 0.1394, 0.4908, 0.2685], ["O", "4c", 0.1798, 0.1744, 0.2826], ["O", "4c", 0.1848, 0.8215, 0.2751]], "relaxed_in": "r²SCAN+U (U = 1 eV on V)", "starting_structure": "a calculated one from the Alexandria database"}, "ground_state": {"method": "r²SCAN+U", "program": "dft", "energy_above_hull_meV_per_atom": 57, "magnetic_order": "ferromagnetic"}, "notes_on_the_results": {"notes": ["The anisotropy is not settled, since second variation couldn't be solved, and self-consistent runs alone aren't made for an order of so low a symmetry. The finest k-mesh has 192 points, with a smearing of 0.05 eV.", "The remaining notes are on the crystal's structure and ground state.", "The crystal's relaxation began in space group P-31m with 9 atoms in the primitive cell, and didn't keep that symmetry."]}, "run_times": {"this_calculation": ["r²SCAN single point with force-theorem magnetic anisotropy, stopped by an error (9 atoms, 192 k-points, spin-polarised): 30 s on 16 vCPUs (AMD EPYC).", "r²SCAN single point (9 atoms, 192 k-points, spin-polarised): 44 s on 4 vCPUs (AMD EPYC).", "pymatgen, Ewald sums of magnetic dipoles: 1 s on 4 vCPUs (Intel Xeon).", "Together these used 11 vCPU-minutes."]}}